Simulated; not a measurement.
{"material": "amorphous Al₀.₆Y₀.₄O₁.₅ on 3C-SiC", "family": "amorphous insulators on silicon, germanium and other cubic channels", "design": {"channel": "3C-SiC", "host": "Al", "guest": "Y", "share": 0.4, "nitrogen": 0}, "what": "one cell of amorphous Al₀.₆Y₀.₄O₁.₅", "formula": "Al26Y18O66", "method": "Quenched from the melt with the learned potential PET-MAD, which also gave the vibrations, and relaxed with its cell in r²SCAN (our DFT code). The gap with vibrations is from one snapshot, so its difference from the gap at rest is noisy. A gap is at Γ. It passes over one filled level for every 20 anions, and up to as many empty ones that are spread over fewer than ten atoms. The optical permittivity is from r²SCAN in VASP.", "check_against_measurements": {"summary": "This method failed its check, against internal photoemission from one group on 12 channels and photoemission from seven groups on silicon. Between channels, a change in the insulator's conduction edge over the channel's valence edge was 0.68 eV off (root mean square), where 0.5 was allowed and predicting no change gives 0.70. A change of insulator was 0.69 eV off for electrons, against 0.64, and 0.87 for holes, against 0.92. Without silica, both were about twice as far off as predicting no change. Against internal photoemission, the conduction edges of insulators other than silica lay 0.5 eV too low on silicon, on average, and 0.5 eV too high on germanium. Barriers for holes were 0.7 eV too high on average, and Al₂O₃'s and HfO₂'s on silicon 0.9 to 2.3 eV too high. Nine of the alloy channels weren't compared, SiGe among them. The channel's gap, which the barrier for electrons subtracts, is unchecked, as are the density, the permittivity and the bonds.", "properties": {}}, "caveats": ["By our own rule, a cell is partly crystallised if its cations' strongest Bragg peak is over half a perfect crystal's. Glassy ones have 0.15 to 0.4 of it, and some lie between.", "The hybrid's gaps of these glasses can miss those of real films by about 2 eV either way. Silica's is 9.9 eV against a measured 8.9 (Afanas'ev and Stesmans, 2000)."], "quench_ps": 13.8, "partly_crystallised": false, "density_g_cm3": 3.849, "optical_permittivity_zz": 3.148, "gap_ev": {"r2scan": 4.544, "hse06": 5.571, "dielectric_dependent_pbe0": 6.959, "dielectric_dependent_pbe0_with_vibrations": 6.753}, "cations": {"Al": {"anions_around": 4.192, "median_bond_angstrom": 1.774}, "Y": {"anions_around": 6.667, "median_bond_angstrom": 2.31}}, "largest_force_left_ev_angstrom": 0.052, "structure_from_learned_potential": {"lattice_angstrom": [[11.322, 0.0, 0.0], [0.0, 11.322, 0.0], [0.0, 0.0, 11.322]], "sites_fractional": [["O", 0.9784, 0.0614, 0.0006], ["Y", 0.8639, 0.869, 0.2368], ["O", 0.294, 0.2288, 0.3282], ["O", 0.9004, 0.1911, 0.4131], ["O", 0.8849, 0.0606, 0.2286], ["Y", 0.1687, 0.1386, 0.9549], ["Y", 0.3563, 0.9032, 0.9483], ["Y", 0.9999, 0.6441, 0.7754], ["Al", 0.6238, 0.005, 0.4219], ["O", 0.5425, 0.9224, 0.0383], ["Al", 0.6235, 0.5303, 0.8973], ["O", 0.3384, 0.7243, 0.0085], ["O", 0.7465, 0.0136, 0.9055], ["O", 0.2917, 0.0649, 0.8214], ["O", 0.692, 0.9012, 0.3303], ["O", 0.9552, 0.4271, 0.3472], ["Al", 0.2532, 0.3337, 0.7859], ["O", 0.9872, 0.6449, 0.4269], ["Y", 0.8142, 0.3803, 0.7161], ["O", 0.2316, 0.9912, 0.3617], ["Al", 0.2437, 0.4903, 0.586], ["Al", 0.2675, 0.6774, 0.3193], ["Al", 0.2302, 0.918, 0.2227], ["O", 0.9099, 0.831, 0.0473], ["O", 0.3364, 0.807, 0.2595], ["O", 0.5738, 0.1785, 0.9793], ["O", 0.1574, 0.5898, 0.2458], ["Al", 0.6726, 0.2644, 0.8999], ["O", 0.4012, 0.2814, 0.825], ["O", 0.4715, 0.5478, 0.9274], ["Y", 0.5054, 0.8984, 0.6529], ["Al", 0.8778, 0.0925, 0.8809], ["O", 0.6309, 0.7776, 0.7431], ["O", 0.7417, 0.3438, 0.3193], ["O", 0.3384, 0.493, 0.1228], ["Y", 0.5424, 0.8481, 0.2188], ["O", 0.2042, 0.7649, 0.4347], ["Al", 0.6756, 0.6551, 0.6617], ["O", 0.645, 0.3967, 0.9684], ["O", 0.2462, 0.4411, 0.8951], ["Al", 0.3383, 0.8837, 0.4387], ["O", 0.4399, 0.7808, 0.5077], ["O", 0.3874, 0.5927, 0.3707], ["O", 0.1199, 0.6461, 0.9199], ["Y", 0.3143, 0.1394, 0.4989], ["Al", 0.925, 0.3697, 0.9705], ["Al", 0.2603, 0.157, 0.1967], ["Al", 0.5979, 0.0324, 0.9471], ["O", 0.1224, 0.1059, 0.5633], ["O", 0.6643, 0.5248, 0.7474], ["O", 0.6542, 0.1433, 0.3468], ["Y", 0.7914, 0.5848, 0.4352], ["O", 0.3183, 0.9595, 0.5782], ["Al", 0.7997, 0.1848, 0.2917], ["Al", 0.9027, 0.3332, 0.4694], ["O", 0.1611, 0.5742, 0.6842], ["O", 0.0483, 0.8096, 0.6338], ["O", 0.9655, 0.3027, 0.6113], ["Y", 0.754, 0.8107, 0.9397], ["O", 0.2837, 0.3451, 0.6324], ["O", 0.7714, 0.5596, 0.2377], ["O", 0.1315, 0.2372, 0.7885], ["O", 0.5357, 0.6497, 0.1628], ["Al", 0.4229, 0.6118, 0.0659], ["Al", 0.0419, 0.1835, 0.6717], ["O", 0.3924, 0.545, 0.6164], ["O", 0.5006, 0.3422, 0.4468], ["O", 0.6715, 0.9675, 0.5665], ["O", 0.7087, 0.6252, 0.9798], ["O", 0.2908, 0.2403, 0.0703], ["Y", 0.0417, 0.0597, 0.3793], ["O", 0.4695, 0.98, 0.3936], ["Al", 0.0723, 0.5309, 0.3646], ["Y", 0.1859, 0.9282, 0.7132], ["O", 0.5076, 0.3306, 0.209], ["O", 0.6122, 0.6118, 0.5228], ["Y", 0.2972, 0.6278, 0.8252], ["O", 0.7968, 0.4278, 0.5341], ["O", 0.8843, 0.8012, 0.8056], ["O", 0.1512, 0.9268, 0.9268], ["Y", 0.4994, 0.3543, 0.6392], ["Y", 0.3594, 0.4104, 0.307], ["O", 0.947, 0.0741, 0.7421], ["O", 0.0424, 0.2796, 0.0178], ["Al", 0.6885, 0.6359, 0.1335], ["O", 0.104, 0.1432, 0.2049], ["Al", 0.8504, 0.4191, 0.2166], ["O", 0.2962, 0.0167, 0.123], ["O", 0.1891, 0.4705, 0.4442], ["O", 0.8324, 0.2478, 0.9005], ["O", 0.0857, 0.8894, 0.181], ["O", 0.9267, 0.4663, 0.8455], ["Al", 0.5942, 0.2926, 0.3312], ["Al", 0.055, 0.7747, 0.4819], ["Y", 0.1395, 0.5099, 0.0501], ["Al", 0.0396, 0.9049, 0.0301], ["O", 0.4546, 0.1591, 0.6292], ["Al", 0.4598, 0.6305, 0.5028], ["O", 0.3333, 0.8146, 0.7738], ["Y", 0.4428, 0.3453, 0.0207], ["O", 0.6515, 0.2785, 0.7469], ["O", 0.8171, 0.6879, 0.6031], ["O", 0.7156, 0.7864, 0.144], ["Y", 0.846, 0.8811, 0.6384], ["Al", 0.9728, 0.1677, 0.1246], ["O", 0.8552, 0.2653, 0.16], ["O", 0.9589, 0.8884, 0.4267], ["Al", 0.4234, 0.1334, 0.7779], ["O", 0.9383, 0.4699, 0.0918], ["O", 0.509, 0.0096, 0.8219]]}, "structure_after_r2scan": {"lattice_angstrom": [[11.05, -0.039, -0.063], [-0.039, 11.753, 0.205], [-0.063, 0.205, 11.158]], "sites_fractional": [["O", 0.97, 0.0538, 0.0047], ["Y", 0.8554, 0.8757, 0.2484], ["O", 0.3019, 0.2292, 0.3275], ["O", 0.9104, 0.1907, 0.4166], ["O", 0.8805, 0.0633, 0.2357], ["Y", 0.1686, 0.1277, 0.9609], ["Y", 0.3493, 0.8885, 0.954], ["Y", 0.9883, 0.6442, 0.7599], ["Al", 0.6149, 0.0148, 0.4166], ["O", 0.5593, 0.906, 0.041], ["Al", 0.6437, 0.5326, 0.9057], ["O", 0.3298, 0.7048, 0.0015], ["O", 0.7457, 0.0104, 0.8947], ["O", 0.2838, 0.0551, 0.8259], ["O", 0.6746, 0.9329, 0.3056], ["O", 0.9716, 0.4212, 0.3389], ["Al", 0.2457, 0.3376, 0.7952], ["O", 0.9894, 0.6468, 0.4166], ["Y", 0.8178, 0.3873, 0.7104], ["O", 0.2281, 0.9858, 0.3614], ["Al", 0.239, 0.4976, 0.5842], ["Al", 0.2691, 0.6856, 0.3087], ["Al", 0.2218, 0.9238, 0.2193], ["O", 0.8779, 0.8376, 0.0572], ["O", 0.3321, 0.813, 0.2399], ["O", 0.5821, 0.1739, 0.9804], ["O", 0.1565, 0.6023, 0.2372], ["Al", 0.6766, 0.2669, 0.8999], ["O", 0.3922, 0.2732, 0.8337], ["O", 0.4849, 0.5442, 0.9232], ["Y", 0.5006, 0.9037, 0.6539], ["Al", 0.8775, 0.092, 0.8759], ["O", 0.6266, 0.7772, 0.7379], ["O", 0.7591, 0.3321, 0.3451], ["O", 0.3428, 0.4877, 0.1217], ["Y", 0.5421, 0.8261, 0.2286], ["O", 0.2069, 0.7665, 0.4274], ["Al", 0.6808, 0.6622, 0.6575], ["O", 0.661, 0.3956, 0.9683], ["O", 0.2443, 0.4506, 0.8914], ["Al", 0.3286, 0.8833, 0.4472], ["O", 0.4443, 0.7857, 0.4999], ["O", 0.3934, 0.6034, 0.3608], ["O", 0.1139, 0.6555, 0.9009], ["Y", 0.3206, 0.1251, 0.4936], ["Al", 0.9398, 0.3605, 0.963], ["Al", 0.2634, 0.1592, 0.1976], ["Al", 0.6004, 0.0303, 0.9532], ["O", 0.1259, 0.1066, 0.5647], ["O", 0.6963, 0.5444, 0.7576], ["O", 0.6476, 0.152, 0.3529], ["Y", 0.7871, 0.5999, 0.4185], ["O", 0.3074, 0.9501, 0.586], ["Al", 0.8003, 0.1826, 0.2994], ["Al", 0.893, 0.3355, 0.4598], ["O", 0.1501, 0.5822, 0.6695], ["O", 0.0513, 0.8064, 0.6298], ["O", 0.9547, 0.2939, 0.6092], ["Y", 0.7401, 0.8124, 0.9182], ["O", 0.278, 0.362, 0.6425], ["O", 0.7676, 0.5193, 0.2291], ["O", 0.1299, 0.2356, 0.7912], ["O", 0.5399, 0.6518, 0.1504], ["Al", 0.4274, 0.6023, 0.0569], ["Al", 0.043, 0.1834, 0.6695], ["O", 0.388, 0.5567, 0.6165], ["O", 0.5049, 0.3519, 0.4511], ["O", 0.6732, 0.9671, 0.5584], ["O", 0.7187, 0.6348, 0.9923], ["O", 0.2946, 0.2386, 0.0677], ["Y", 0.0398, 0.0603, 0.384], ["O", 0.4569, 0.9931, 0.4168], ["Al", 0.074, 0.5346, 0.3574], ["Y", 0.1698, 0.9297, 0.7224], ["O", 0.5178, 0.3402, 0.2129], ["O", 0.6121, 0.6149, 0.523], ["Y", 0.2955, 0.6318, 0.8092], ["O", 0.8176, 0.4511, 0.53], ["O", 0.8836, 0.8044, 0.8006], ["O", 0.1413, 0.9162, 0.9348], ["Y", 0.4855, 0.3523, 0.6436], ["Y", 0.3628, 0.4142, 0.3109], ["O", 0.9583, 0.0669, 0.7433], ["O", 0.0396, 0.2579, 0.0165], ["Al", 0.697, 0.6254, 0.1486], ["O", 0.1047, 0.1367, 0.2079], ["Al", 0.8666, 0.4064, 0.2115], ["O", 0.2919, 0.022, 0.1198], ["O", 0.1977, 0.4776, 0.4366], ["O", 0.8366, 0.2422, 0.8907], ["O", 0.0732, 0.8888, 0.1827], ["O", 0.9404, 0.4587, 0.8396], ["Al", 0.6016, 0.2996, 0.3406], ["Al", 0.0547, 0.7709, 0.478], ["Y", 0.1442, 0.5332, 0.0429], ["Al", 0.0184, 0.9027, 0.0319], ["O", 0.4457, 0.1627, 0.6359], ["Al", 0.4582, 0.6384, 0.5], ["O", 0.332, 0.8166, 0.7783], ["Y", 0.4469, 0.345, 0.0245], ["O", 0.6451, 0.2962, 0.7468], ["O", 0.8188, 0.7034, 0.5899], ["O", 0.728, 0.7301, 0.255], ["Y", 0.8484, 0.8848, 0.6257], ["Al", 0.9672, 0.1607, 0.1261], ["O", 0.8517, 0.2613, 0.1626], ["O", 0.9552, 0.8874, 0.4299], ["Al", 0.4142, 0.1309, 0.7863], ["O", 0.9577, 0.4554, 0.0846], ["O", 0.5038, 0.009, 0.8289]]}, "run_times": ["r²SCAN and HSE06 on the channel's crystal in our DFT code (8 atoms): 9 s on 16 vCPUs (AMD EPYC).", "melt, quench and vibrations of the glass with PET-MAD, 6 runs (110 atoms): 780 to 2,327 s each on 4 vCPUs (AMD EPYC, Intel Xeon).", "r²SCAN relaxation of the glass in our DFT code, 6 runs (110 atoms): 88 to 298 s each on 16 vCPUs (AMD EPYC, Intel Xeon).", "levels of the glass in our DFT code, once with HSE06 and twice with dielectric-dependent PBE0, 6 runs (110 atoms): 151 to 569 s each on 16 vCPUs (AMD EPYC).", "melt and quench of the insulator on the channel with PET-MAD, 10 runs (240 atoms): 718 to 1,574 s each on 16 vCPUs (AMD EPYC, Intel Xeon).", "r²SCAN relaxation of the stack in our DFT code, 10 runs (240 atoms): 72 to 208 s each on 16 vCPUs (AMD EPYC, Intel Xeon)."]}